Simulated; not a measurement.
{"formula": "TiMn6Ge6", "space_group": "P6/mmm", "property": "magnetic ground state among collinear orders", "method": {"name": "r²SCAN", "program": "dft", "known_error": "On metals of V to Ni other than oxides and halides in our tests, it told rightly whether a magnet has a net moment or is an antiferromagnet in 82 of 96, made strong magnets' net moments 14% too large on average, and gave moments to 13 of 22 that have no magnetic order. Its competing phases and elements may have used any of our builds. Put on one zero, their energies agreed within 0.13 meV per atom in nine of ten, but about one magnetic run in fifty ended in another state."}, "notes": ["The moments are spins alone, and a site's is that within a sphere whose radius is about 0.4 of its atom's shortest bond.", "A label such as Ge1 counts that element's sites, in the structure's order.", "The polarisation is averaged over about 0.1 eV.", "Moments that are too large can reverse the polarisation's sign, as they do in iron.", "In our tests r²SCAN made most magnetic metals' net moments too large, a few by over half. A weak moment can be several times too large, and even a large one may not be real."], "caution": "Some of these results are doubtful; see the notes after them.", "structure": {"cell": {"a": 5.073, "c": 8.111}, "sites": [["Ti", "1a", 0, 0, 0], ["Mn", "6i", 0.5, 0, 0.2497], ["Ge", "2c", "1/3", "2/3", 0], ["Ge", "2d", "1/3", "2/3", 0.5], ["Ge", "2e", 0, 0, 0.3291]], "relaxed_in": "r²SCAN", "starting_structure": "a calculated one, made by putting other elements into a structure from the Materials Project or the Crystallography Open Database and relaxing it with the learned potential PET-OMat"}, "values": {"magnetic_order": "ferrimagnetic", "kind_of_order_is_decided_in_this_method": true, "net_moment_μB_per_formula_unit": 13.03, "magnetisation_T": 0.84, "site_moments_μB": {"Ti": -0.52, "Mn": 2.43, "Ge1": -0.1, "Ge2": -0.13, "Ge3": -0.13}, "spin_polarisation_at_fermi_level_percent": 14, "list_of_orders": [{"order": "parallel spins on Mn with Ti opposed", "energy_meV_per_magnetic_atom": 0}, {"order": "spins opposed in none of the Mn–Mn pairs at 2.54 Å and half at 4.06 Å", "energy_meV_per_magnetic_atom": 4.9}, {"order": "spins opposed in none of the Mn–Mn pairs at 2.54 Å and all at 4.06 Å", "energy_meV_per_magnetic_atom": 79}, {"order": "spins opposed in 1/3 of the Mn–Mn pairs at 2.54 Å and 1/3 at 4.06 Å", "energy_meV_per_magnetic_atom": 125}]}, "ground_state": {"method": "r²SCAN", "program": "dft", "energy_above_hull_meV_per_atom": 31}, "notes_on_the_results": {"notes": ["By their coarse meshes of k-points, the list's energies can be several meV off.", "This is the lowest state found from 20 collinear starts. The list's distances and energies, per Mn, are from rougher runs with fewer k-points, on the structure relaxed from parallel spins. With the two compared states relaxed and with the full k-points, the best other state whose large spins aren't parallel lies 4.7 meV per Mn higher. The best other state turns over less often than the simplest orders do, as with two layers up and two down, or unevenly, as with one spin in four. Against parallel spins, the lowest of the simplest lies at +72 meV per Mn with the full k-points. The list leaves out further states, from +53 up."]}}